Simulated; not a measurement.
{"formula": "SrCaNi2P2", "space_group": "P-3m1", "property": "Bader charges", "method": {"name": "r²SCAN, with Bader's analysis of the density", "program": "our DFT code", "known_error": "In our tests on over 100 crystals, our DFT code's and VASP's mean charges of an element differed by 0.01 e in the median, and by about 0.3 e at most, in perchlorates, where our DFT code's match a calculation with all the electrons."}, "notes": ["A Bader charge is not an oxidation state: in a salt it's usually smaller, and in an alloy it also counts how the atoms share the space.", "Our own script averages the atoms' charges, and gives any maximum of the density on a bond between two like atoms of a non-metal or metalloid to those atoms.", "Electrons between the atoms, as in an electride, count as an atom's unless the density has a maximum there."], "values": {"mean_charges_e": {"Sr": 1.37, "Ca": 1.42, "Ni": -0.27, "P": -1.13}, "mean_basin_volumes_Å3": {"Sr": 18.2, "Ca": 13.2, "Ni": 16.7, "P": 23.8}}, "structure": {"cell": {"a": 3.86, "c": 8.719}, "sites": [["Sr", "1a", 0, 0, 0], ["Ca", "1b", 0, 0, 0.5], ["Ni", "2d", "1/3", "2/3", 0.2604], ["P", "2d", "1/3", "2/3", 0.7391]], "relaxed_in": "r²SCAN", "starting_structure": "a calculated one from the Alexandria database"}, "ground_state": {"method": "r²SCAN", "program": "our DFT code", "energy_above_hull_meV_per_atom": 30, "magnetic_order": "none"}, "run_times": {"this_property": ["Our DFT code, r²SCAN single point with Bader charges (6 atoms, 882 k-points): 19 s on 4 vCPUs (AMD EPYC)."]}}